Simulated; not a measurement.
{"formula": "LiInSn", "space_group": "F-43m", "property": "phonon-limited electrical resistivity", "method": {"name": "An attempt at harmonic phonons and their coupling to the electrons by linear response in r²SCAN, without spin–orbit coupling, and then at the Boltzmann equation, whose result our own script scales to the converged plasma energy", "program": "dft"}, "notes": ["The DFT code relaxed the crystal again in r²SCAN, where its volume is the same. Linear response gave its harmonic phonons and their coupling to the electrons, on a mesh that stands for a supercell 14 Å wide. The electrons' smearing of 0.4 eV, with which the phonons were calculated, can hide a weak charge-density wave. For the sums over the Fermi surface, the phonons and their coupling were interpolated onto a much denser mesh.", "The remaining notes are on the crystal's structure and ground state.", "A real form can lie above another if it is made at high pressure or temperature. DFT can also misrank two forms, as r²SCAN puts rutile above anatase, and hcp Co above bcc."], "caution": "Some of these results are doubtful; see the notes after them.", "structure": {"cell": {"a": 6.713}, "sites": [["Li", "4a", 0, 0, 0], ["In", "4c", 0.25, 0.25, 0.25], ["Sn", "4b", 0.5, 0.5, 0.5]], "relaxed_in": "r²SCAN", "starting_structure": "a measured one from the Crystallography Open Database"}, "values": {"resistivity_300K_microohm_cm": null}, "ground_state": {"method": "r²SCAN", "program": "dft", "energy_above_hull_meV_per_atom": 36, "magnetic_order": "none"}, "notes_on_the_results": {"notes": ["No value is given. It is a semimetal or a poor metal, with a plasma energy of 1.2 eV in r²SCAN, whose few carriers depend too much on the functional and the mesh.", "The run's numbers follow all the same. They may be far off.", "By the Boltzmann equation, phonons give a perfect crystal 46.4 μΩ cm at 300 K.", "Carriers, in r²SCAN: a plasma energy of 1.16 eV, 0.04 states per eV per atom at the Fermi level, and a root mean square speed of 0.54 × 10⁶ m/s.", "Scattering: λ = 0.06, and λ_tr = 0.06 with each collision counted by how much it turns the current. Half of λ_tr comes from phonons under 5.5 meV. The lifetime, by Drude's formula, is 78.6 fs.", "In μΩ cm, the resistivity is 1207 λ_tr over the square of the plasma energy in eV, times 0.97 for how fully 300 K excites the phonons, and times 0.87 for the rest: the current favours the states that scatter least, and the bands change within kT of the Fermi level. With only the temperature and the phonons' excitation changed, as in Ziman's formula, it rises by 0.351% per K at 300 K, and falls to 9.03 μΩ cm at 77 K, where that formula errs high. Half of the resistivity at 77 K comes from phonons under 3.6 meV.", "The mean free path, weighted by the current, is 47.8 nm. A square wire 8 nm wide along an edge of the cubic cell would have 363 μΩ cm, if its walls scatter every electron diffusely. Wires in other directions may differ: in our two tests on cubic metals, they gave up to 7% more in NiAl, and about twice as much in ReO₃.", "By Drude's formula, the resistivity is scaled from the plasma energy on the Fermi surface's mesh to the converged one. The mean free path isn't scaled, and its change with the mesh isn't given. With an eighth of the points on the mesh for the Fermi surface, the resistivity comes out 5% lower, and the wire's differs by under 1%. The full mesh's density of states is within 3% of the converged one. The phonons' own mesh wasn't refined. The phonons were calculated directly at none of the wavevectors that would double the primitive cell, so an instability there could be missed. Correcting the interpolated phonons on a finer mesh of k-points moves λ by an estimated 23%, so it is rougher than usual.", "The remaining notes are on the crystal's structure and ground state.", "The crystal lies 36 meV per atom above another structure of this formula, one from the Materials Project in space group F-43m too but with its atoms arranged differently.", "The ground state's bands, in r²SCAN, touch or overlap only slightly, and that functional can close a real gap."], "on_the_method": {"known_error": "In our tests it gave 0.35 to 1.6 times the measured resistivities of 37 compounds, and typically 0.85 times. Those runs had passed the checks that this one failed."}}, "run_times": {"this_property": ["r²SCAN single point (3 atoms, 5×5×5 k-mesh): 5 s on 4 vCPUs (Intel Xeon).", "r²SCAN relaxation, 2 runs (3 atoms): 11 s (8×8×8 k-mesh, 3 steps) and 17 s (14×14×14 k-mesh, 2 steps) on 4 vCPUs (Intel Xeon).", "r²SCAN DFPT electron–phonon coupling with its ground state, Boltzmann resistivity and Eliashberg equations (3 atoms, 9×9×9 k-mesh, 3×3×3 q-mesh, 26×26×26 fine k- and q-mesh): 6.8 min on 16 vCPUs (Intel Xeon).", "Together these used 1.8 vCPU-hours."]}}